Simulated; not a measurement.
{"formula": "Rb4Sr3UO8", "space_group": "R-3m", "property": "refractive index and optical absorption", "method": {"name": "r²SCAN by independent particles, moved to HSE06's gap, without excitons, local fields, phonons or spin–orbit coupling", "program": "dft", "known_error": "In our tests on 54 crystals with direct gaps over 1.2 eV, it missed the refractive index measured below the gap by 3% on average, while Abbe numbers were about a quarter too high, and absorption near the edge was often only half the measured."}, "notes": ["The onsets share the error of HSE06's gap. In our three tests on gaps that end in an empty f level, HSE06 without spin–orbit coupling lay 0 to 1.1 eV above the measured optical gap.", "The remaining notes are on the crystal's structure and ground state.", "Where empty 5f levels set the gap, that in r²SCAN can be far narrower than a hybrid functional's, and we haven't tested it against measurement."], "caution": "Some of these results are doubtful; see the notes after them.", "values": {"refractive_index_at_long_wavelengths": 1.81, "electronic_permittivity": 3.27, "refractive_index_at_589_nm": 1.85, "refractive_index_at_589_nm_by_polarisation": {"across c": 1.87, "along c": 1.82}, "birefringence_at_long_wavelengths": 0.04, "birefringence_at_589_nm": 0.053, "abbe_number": null, "onset_of_direct_absorption_at_1_per_μm_eV": 2.77, "onset_above_band_gap_eV": 0.1, "onset_of_direct_absorption_at_10_per_μm_eV": 4.99, "direct_absorption_at_589_nm_per_μm": 0, "efficiency_of_an_ideal_solar_cell_0.5_μm_thick_by_direct_absorption_percent": 5.2}, "structure": {"cell": {"a": 7.353, "c": 19.475}, "sites": [["Rb", "3a", 0, 0, 0], ["Rb", "9e", 0.5, 0, 0], ["Sr", "9d", 0.5, 0, 0.5], ["U", "3b", 0, 0, 0.5], ["O", "6c", 0, 0, 0.23], ["O", "18h", 0.1393, 0.8607, 0.5595]], "relaxed_in": "r²SCAN", "starting_structure": "a calculated one from the Alexandria database"}, "ground_state": {"method": "r²SCAN", "program": "dft", "energy_above_hull_meV_per_atom": 45, "magnetic_order": "none"}, "notes_on_the_results": {"notes": ["Every transition is moved up by 1.55 eV, which makes the least direct gap 2.71 eV, as in HSE06. The band gap in HSE06 is 2.67 eV, and without phonons nothing is absorbed between the two.", "The transition across r²SCAN's least direct gap, at Γ, is forbidden or nearly so: its Kane energy 2|p|²/m is under 0.01 eV. No transition at that point up to 3.0 eV higher has a mean Kane energy of 1 eV.", "Some polarisation reaches 1 per μm at 2.76 eV, but from 3.21 to 3.55 eV none does, and only at 3.58 eV do they all. By axis, it is first reached at 2.76 eV across c and 3.55 eV along c. In between, the strongest absorption falls back to 0.00 per μm, at 3.39 eV.", "Up to 10 eV, the mean ε₂, smoothed by 0.1 eV, has 5 peaks, of which the lowest in energy and the most prominent are 0.33 at 2.9 eV, 2.2 at 5.4 eV, 3.3 at 7.3 eV and 3.5 at 8.4 eV.", "The mean index rises by 0.0465 from 656 to 486 nm, for an Abbe number of 18.3, which doesn't count, since the crystal absorbs at or near those wavelengths.", "Sunlight (AM1.5G) offers 4.3 mA/cm² above the band gap of 2.67 eV, of which a film 500 nm thick on a mirror, with no reflection at its front, absorbs 2.4. With only the radiative loss of a perfect absorber with that gap, a film's efficiency would be 5.2%. That is as uncertain as the absorption near the edge.", "The shift exceeds the gap that it corrects, so the strength of the absorption near the edge is uncertain. With an empty 5f shell, the real absorption can begin far under HSE06's gap. UO₃'s begins about 1 eV under it (Wei et al., Chem. Sci. 16, 6744, 2025), and uranyl salts absorb from 2.5 eV (Skrodzki et al., Sci. Rep. 8, 11629, 2018), though our HSE06 gives UO₂F₂ a gap of 5.0 eV. If p, d or f levels of uranium form a band edge, spin–orbit coupling mixes them, which can brighten a weak or forbidden transition, though not one that parity forbids, and can shrink the spread between polarisations. r²SCAN misplaces the f levels of uranium, so the transitions from or to them are unreliable.", "Spin–orbit coupling, which is left out, narrows the least direct gap by 0.10 eV, and may move the onsets by as much.", "A weaker band lies below the main absorption, and the onset at 1 per μm may be either's."]}, "run_times": {"this_property": ["HSE06 single point (16 atoms, 4×4×4 k-mesh): 61 s on 16 vCPUs (Intel Xeon).", "r²SCAN single point with independent-particle optics (16 atoms, 4×4×4 k-mesh, 151 bands, k·p interpolation between the k-points): 72 s on 4 vCPUs (Intel Xeon).", "r²SCAN single point with independent-particle optics (16 atoms, 4×4×4 k-mesh, 1 k-point for the optics, 50 empty bands): 24 s on 4 vCPUs (Intel Xeon).", "Together these used 23 vCPU-minutes."]}}